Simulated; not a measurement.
{"formula": "FePd2", "space_group": "I4/mmm", "property": "magnetocrystalline anisotropy and orbital moments", "method": {"name": "r²SCAN with spin–orbit coupling, in the projected form, by second variation, summed by tetrahedra", "program": "dft", "known_error": "On 20 ferromagnetic metals in our tests, given their measured structures and orders, it had the measured easy direction for 16 and the anisotropy constant within a factor of two for 10, but another order can reverse its sign. r²SCAN has no unique form for spins that can tilt. On 60 random magnets with small cells, in the DFT code but with smearing, older PAW data and coarser k-meshes, the spin–orbit part in its multicollinear form, which we trust less, differed from the projected form's by a median of 21%, and had the other sign for 6. In the projected form, second variation came within 10% of self-consistent runs for 56 of the 58 of those that had both."}, "notes": ["The anisotropy is for 0 K, and includes the dipolar energy. We haven't tested the orbital moments against measurements.", "The remaining notes are on the crystal's structure and ground state.", "r²SCAN puts the magnetic metals Cr, Fe and Co too low in energy beside many of their compounds, so one that has been made can seem unstable, most of all where that element is among its competing phases.", "r²SCAN can give a metal moments that are too large, or that the real one lacks, and can choose the wrong order."], "caution": "The crystal's structure or ground state is in some doubt; see the notes after the results.", "structure": {"cell": {"a": 2.901, "c": 10.236}, "sites": [["Fe", "2a", 0, 0, 0], ["Pd", "4e", 0, 0, 0.3462]], "relaxed_in": "r²SCAN", "starting_structure": "a calculated one from the Alexandria database"}, "values": {"anisotropy_constant_MJ_per_m3": -1.22, "anisotropy_energy_meV_per_magnetic_atom": -0.33, "easy_plane_at_right_angles_to": "c", "direction_is_clear_of_the_k_point_error": true, "field_that_turns_it_out_of_the_plane_T": 2.8, "spin_magnetisation_T": 1.08, "orbital_moments_μB": {"spins along c": {"Fe": 0.048, "Pd": 0.038}, "spins along a": {"Fe": 0.039, "Pd": 0.038}}}, "ground_state": {"method": "r²SCAN", "program": "dft", "energy_above_hull_meV_per_atom": 5, "magnetic_order": "ferromagnetic"}, "notes_on_the_results": {"notes": ["Spin–orbit coupling is added to the collinear state by second variation. In r²SCAN the spin moments within atomic spheres are Fe 3.44, Pd 0.32 μB. The magnetic atoms are taken to be those of Fe.", "The spins lie in the plane at right angles to c. Along c they cost 0.327 meV per magnetic atom more, so K = −1.22 MJ/m³, to within about 0.04 from the k-points and how they are summed.", "In meV per magnetic atom, the energy along a less that along c is made of −0.248 from spin–orbit coupling in second variation with smearing, −0.009 from removing the smearing and −0.069 from the dipolar fields between the atoms (without a sample's shape). Half the change in each element's spin–orbit energy is Fe +0.146, Pd −0.385. That splits what two elements cause together equally between them, and would add up to the first part if second order were exact.", "Orbital moments are means over a site's atoms, projected on orthogonalised (Löwdin) atomic orbitals, in second variation, and positive where parallel to the atom's spin.", "As a magnet it has no easy axis, and so no magnetic hardness.", "The dipolar part is summed over the spin density of the run without spin–orbit coupling. It leaves out each atom's field on itself, taking an atom to be all the points that lie nearest to it.", "In its projected form, r²SCAN sees the spin density only along the direction that is being tested, so a tilt of the spins away from that direction has no exchange field.", "The finest k-mesh has 9,000 points. The directions' energies are summed on it by tetrahedra, which have no smearing but converge more slowly with the k-mesh. The density, the spin and orbital moments and the elements' shares have a Gaussian smearing of 0.1 eV. The PAW data and the cutoff, of 561 eV, are the defaults of the DFT code.", "The remaining notes are on the crystal's structure and ground state.", "The crystal's relaxation moved far from the starting structure.", "Started from a learned potential's guess instead, DFT relaxes the crystal into another form, with space group I4/mmm and 14.15 Å³ per atom, which is 7 meV per atom lower.", "The crystal lies 5 meV per atom above another structure of this formula, one from Alexandria in space group I4/mmm too, with much the same sites."]}, "run_times": {"this_property": ["r²SCAN single point (3 atoms, 1,125 k-points, spin-polarised): 12 s on 4 vCPUs (Intel Xeon).", "NumPy and SciPy, dipolar sum over the spin density: 1 s on 4 vCPUs (Intel Xeon).", "r²SCAN single point with force-theorem magnetic anisotropy, continued from the converged state (3 atoms, 1,125 k-points, 9,000-point k-mesh for the non-self-consistent bands, spin-polarised): 67 s on 4 vCPUs (Intel Xeon).", "Together these used 5.3 vCPU-minutes."]}}